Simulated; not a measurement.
{"formula": "MgCo2V2O8", "space_group": "Pm", "property": "effective masses", "method": {"name": "r²SCAN+U without spin–orbit coupling or phonons, as the bare bands' conductivity masses, averaged over each edge's carriers at 300 K", "program": "The DFT code and BoltzTraP2 26.3.1"}, "notes": ["A carrier's mass is the harmonic mean over directions.", "The distance to the next band is the least at one k-point, among the states within 0.1 eV of the edge.", "A density-of-states mass is that of one band with both spins which would hold as many carriers.", "The moments are held in their order, which a real crystal may have lost at 300 K. Another order, even of nearly the same energy, can halve or double a heavy mass.", "These masses can depend strongly on the U, and with the same U two codes differed by a quarter in one of our tests. Real carriers in such a crystal may hop as small polarons, which are left out.", "Coordinates of k are in the reciprocal axes of the conventional cell.", "The remaining notes are on the crystal's structure and ground state.", "The crystal's structure is within 0.1 Å of space group Amm2.", "In our tests on oxides, the gap in r²SCAN with a U missed measured ones by 0.5 eV on average, and was about as often too wide as too narrow.", "r²SCAN+U can choose the wrong magnetic order, or give one to a crystal that really has none.", "With a U, an order of the d orbitals can distort a crystal far more than it really does."], "caution": "Some of these results are doubtful; see the notes after them.", "values": {"electron_mass_mₑ": 4.0, "electron_masses_by_direction_mₑ": {"at 6° from c": 2.6, "at 6° from the normal to the bc plane": 4.9, "along b": 6.0}, "electron_density_of_states_mass_mₑ": 4.2, "effective_density_of_conduction_states_at_300_K_per_cm3": 2.2e+20, "conduction_bottom_at": "Γ", "distance_to_the_next_conduction_band_of_its_spin_eV": 0.02, "distance_to_the_conduction_bottom_of_the_other_spin_eV": 0.02, "hole_mass_mₑ": 5.8, "hole_masses_by_direction_mₑ": {"at 5° from [101]": 2.3, "at 5° from [10−1]": 20, "along b": 31}, "hole_density_of_states_mass_mₑ": 6.2, "effective_density_of_valence_states_at_300_K_per_cm3": 3.9e+20, "valence_top_at": "zone-boundary point k = (0.5, 0, 0)", "distance_to_the_next_valence_band_of_its_spin_eV": 0.0, "distance_to_the_valence_top_of_the_other_spin_eV": 0.09}, "structure": {"cell": {"a": 5.134, "b": 6.327, "c": 5.16, "beta": 113.72}, "sites": [["Mg", "1a", 0, 0, 0], ["Co", "2c", 0.3364, 0.2573, 0.6582], ["V", "1a", 0.6822, 0, 0.3121], ["V", "1b", 0.982, 0.5, 0.0154], ["O", "1a", 0.0602, 0, 0.4213], ["O", "1a", 0.5731, 0, 0.9353], ["O", "1b", 0.1164, 0.5, 0.3783], ["O", "1b", 0.6186, 0.5, 0.8842], ["O", "2c", 0.0953, 0.2756, 0.9002], ["O", "2c", 0.566, 0.2089, 0.4245]], "relaxed_in": "r²SCAN+U (U = 2.3 eV on Co and 1 eV on V)", "starting_structure": "a calculated one from the Materials Project"}, "ground_state": {"method": "r²SCAN+U", "program": "dft", "energy_above_hull_meV_per_atom": 84, "magnetic_order": "ferromagnetic", "kind_of_order_is_decided_in_this_method": false}, "notes_on_the_results": {"notes": ["The remaining notes are on the crystal's structure and ground state.", "The crystal's relaxation began in space group Amm2 with 13 atoms in the primitive cell, and didn't keep that symmetry.", "Another structure of this formula, one from the Materials Project in space group C2/m, lies 65 meV per atom below the crystal.", "The magnetic order is undecided, since the lowest states are too close to rank with confidence.", "The gap depends on the order: in r²SCAN+U and on the same k-points, another state, with opposed spins and no net moment, has a gap that is 0.06 eV wider."], "on_the_method": {"known_error": "We have no test on magnets or on bands as narrow as its electrons' and holes', whose masses depend strongly on the functional and the U, and whose real carriers often hop as small polarons."}}, "run_times": {"this_property": ["r²SCAN+U single point with band energies, 5 runs (13 atoms, 320 k-points, spin-polarised): from 22 s (bands at 86 k-points) to 49 s (bands at 320 k-points) on 16 vCPUs, summing to 3.1 min.", "BoltzTraP2, band interpolation and Boltzmann transport (13 atoms, 13 bands, 456 irreducible k-points): 15 s on 4 vCPUs (AMD EPYC).", "Together these used 51 vCPU-minutes."]}}